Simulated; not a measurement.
{"formula": "EuAg4Sb2", "space_group": "R-3m", "property": "Mössbauer parameters", "of": {"nucleus": "151Eu"}, "method": {"name": "r²SCAN", "program": "dft", "known_error": "In our tests its isomer shifts missed 26 measured ones by 1.3 mm/s on average, of a range of 14."}, "notes": ["The parameters are for atoms at rest. Velocities are for the γ ray of 21.54 keV. The coupling is eQVzz, for the ground level's tabulated quadrupole moment Q of +903 mb (Stone, IAEA, INDC(NDS)-0833, 2021).", "The isomer shift is against EuF₃, from the density at the nucleus by a straight line that is fitted to the measured shifts of 26 sites. It spreads the shifts of Eu(II) about half as widely again as they are measured. For Eu(III) it has held only in oxides and a fluoride. Beside Cl and Br, r²SCAN left that ion partly divalent, and its shift 4 mm/s too low. We haven't compared this nucleus's calculated couplings with measured ones.", "Spin–orbit coupling is left out, which can move the gradients at and beside Eu and Sb. In our tests it moved some heavy elements' by next to nothing, and Bi's in Bi₂Se₃ by over half.", "The gradients are those of the magnetic state, whose order, uneven filling of the orbitals or slight distortion can give a site a gradient or an asymmetry that the structure's symmetry forbids.", "In a metal, Eu that is really trivalent or of intermediate valence can come out too nearly divalent, with a shift that is several mm/s too low.", "The remaining notes are on the crystal's structure and ground state.", "r²SCAN puts Eu's filled 4f levels too high, which narrows the gap of a compound of divalent Eu or closes it, and its volume can be 5% too small.", "r²SCAN can choose the wrong magnetic order in a metal."], "structure": {"cell": {"a": 4.72, "c": 24.763}, "sites": [["Eu", "3a", 0, 0, 0], ["Ag", "6c", 0, 0, 0.1439], ["Ag", "6c", 0, 0, 0.435], ["Sb", "6c", 0, 0, 0.2585]], "relaxed_in": "r²SCAN", "starting_structure": "a measured one from the Crystallography Open Database"}, "values": {"sites": {"Eu": {"isomer_shift_mm_per_s": -11.2, "quadrupole_coupling_mm_per_s": -1.07, "Vzz_1e21_V_per_m2": -0.85, "asymmetry": 0, "Vzz_axis": "along c (towards a neighbouring Ag)"}}}, "ground_state": {"method": "r²SCAN", "program": "dft", "energy_above_hull_meV_per_atom": 4, "magnetic_order": "ferromagnetic"}, "notes_on_the_results": {"notes": ["No hyperfine field is given, since in our tests at Eu and Gd its contact part was 3 to 8 times the whole measured field.", "The remaining notes are on the crystal's structure and ground state.", "Spin–orbit coupling takes the ground state's density of states at the Fermi level from 0.24 to 0.29 per eV per atom."]}, "run_times": {"this_property": ["r²SCAN single point with electric field gradients, 2 runs (7 atoms, spin-polarised): 32 s (1,323 k-points) and 82 s (2,916 k-points) on 16 vCPUs (AMD EPYC)."]}}